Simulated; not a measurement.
{"step": "CH3N* → CH3* + N*", "face": "β-Mo₂N(001)", "about": "Part of a network of reactions for the thermal atomic layer deposition of Mo2N on itself. The slab was cut from the crystal at rev-vdW-DF2's lattice (a = 4.244, c = 7.987 Å), and is 10.3 Å thick, with its lowest 67% of atoms held and Mo and N outermost. In rev-vdW-DF2 it had the lowest surface energy of 12 endings with the film's own formula, of 8 low-index faces that aren't polar, each in its smallest cell. In rev-vdW-DF2's tests of this slab with Cl, CO and an adatom, a finer k-mesh than the energies' moved an energy of adsorption by up to 0.03 eV (1.3%), a wider cell (where the site was the same) by 0.01 eV (0.4%), and more held layers by 0.01 eV (0.6%), where the percentages are of those energies' mean size. In rev-vdW-DF2 3.5% of the bulk crystal's phonon modes are imaginary, down to 125i cm⁻¹, so it may distort, though this slab didn't. By that functional's static energies this ending would take up more N wherever the film is stable, so a lone fragment here binds to a face that would probably be partly covered. Vibrations are taken on a rigid slab, so by the reduced mass the stretch of a bond to one of its N, other than H's, can be a quarter or more too low. The film is taken to be this form of the crystal, though it may grow in another, or be amorphous.", "method": "Plane-wave PAW DFT in our DFT code. rev-vdW-DF2 made the structures and vibrations, from starts that learned potentials proposed, and r²SCAN+rVV10, optB88-vdW and RPBE are single points on those structures. optB88-vdW is close kin to rev-vdW-DF2, so their agreement shows little, and RPBE has no dispersion, so it binds large fragments too weakly. A star marks what is adsorbed. Each fragment is alone in its cell on a clean face, where a film that grows is crowded and rough. Energies are electronic, with no zero-point energy unless they say so. The slab is Mo72N36, with its lowest 72 atoms held, in a cell of 1.08 nm² by 27.5 Å, with a dipole correction. Its k-mesh is 2×2 shifted for structures and 3×3 shifted for energies, which are extrapolated from a Gaussian smearing of 0.2 eV. Each energy had a search for lower electronic states. rev-vdW-DF2's also tested for a magnet, and the other methods have spin only where it found one. Wavenumbers are with the slab held still, so by the reduced mass the stretch of a bond to one of its atoms is too low, by up to about half where that atom is much the lighter. Reactants and products are each at their lowest found, and apart, from runs that aren't among those timed here. Atoms count as bonded within 1.22 times the sum of their covalent radii plus 0.1 Å, and hollows of different stacking aren't told apart.", "search": "The learned potential PET-MAD began 18 scans and 40 guesses with the bonds half made, and refined the lowest, which it also tried at 24 other places. Another learned potential climbed from 32 copies of the lowest tops. DFT tried 2 of the lowest paths, and a lower one may exist. Moves between sites and conformers are taken to be faster than the step. One calculator jumped between all these structures, which is the likely cause of any warning on its trajectory's energy.", "known_errors": ["Against 15 barriers of small molecules on Ru, Rh, Ir and NiAl, derived from measurements (three are those of functionals that match molecular beams, one of them RPBE), the mean absolute error was 0.41 eV (46% of the mean size) in rev-vdW-DF2, 0.50 (55%) in r²SCAN+rVV10, 0.35 (39%) in optB88-vdW and 0.16 (18%) in RPBE. On average rev-vdW-DF2 put the 7 from the gas 0.56 eV (77%) too low, the 5 splittings on the surface 0.29 eV (31%) too low and the 3 recombinations 0.28 eV (22%) too high. In rev-vdW-DF2, 29 differences between them of over 0.2 eV (0.87 on average) were 58% off, and 86% had the right sign. So rev-vdW-DF2 missed our pass mark (0.2 eV and 25%, with differences under 50% off and 85% right in sign). RPBE met it. Trends between faces are barely tested. No measured case had a halogen, a precursor or a large ligand, or was on Mo or a silicide.", "A random 162 steps were searched again on PET-MAD alone, about three times as hard and from another seed. In rev-vdW-DF2 its top was over 0.1 eV lower (about 14% of a typical barrier) in 24, and that much higher in 11. Only 10 of the lower ones were converged saddles that lead to the products, and those were at most 0.5 eV lower.", "As a test of the program alone, VASP made r²SCAN+rVV10 single points on the same structures for 1099 steps of smaller fragments without spin. Its barriers differed from our DFT code's by a mean 0.004 eV (0.6% of their mean size), and by at most 0.03."], "outcome": "The top is a saddle that was converged on DFT's forces, with a negative curvature along its mode. DFT relaxations from its two sides gave the structures before and after it. Those could stop at 0.05 eV/Å, so either may be a shelf and no true minimum.", "top_above_the_reactants_eV": {"rev-vdW-DF2": 1.03, "r²SCAN+rVV10": 1.02, "optB88-vdW": 1.06, "RPBE": 1.1, "range": "0.08 eV, 8% of their mean size (0.04 eV without RPBE)"}, "reaction_energy_eV": {"rev-vdW-DF2": -0.32, "r²SCAN+rVV10": -0.44, "optB88-vdW": -0.3, "RPBE": -0.2, "range": "0.24 eV, 76% of their mean size (0.14 eV without RPBE)", "signs": "agree"}, "rates": {"about": "By transition-state theory, at kT/h over the highest in free energy of the top and the two sides, with no tunnelling, diffusion or count of equivalent paths. Where two fragments meet, a constant is per site, and is to be multiplied by both coverages. The adsorbate's atoms vibrate harmonically on a rigid slab, with imaginary modes and those under 50 cm⁻¹ raised to that, which understates the entropy of what is loosely bound.", "°C": [200, 300, 400], "forward": {"rev-vdW-DF2_zero_point_change_to_the_top_eV": -0.1, "rev-vdW-DF2_prefactor_over_the_top_at_300_°C_per_s": "2.1e+12", "log10_rate_constant_per_s": {"rev-vdW-DF2": [2.3, 4.1, 5.4], "r²SCAN+rVV10": [2.4, 4.2, 5.5], "optB88-vdW": [2.0, 3.8, 5.1], "RPBE": [1.6, 3.5, 4.9], "range": [0.8, 0.7, 0.6], "range_without_RPBE": [0.4, 0.4, 0.4]}}, "backward": {"rev-vdW-DF2_zero_point_change_to_the_top_eV": 0.02, "rev-vdW-DF2_prefactor_over_the_top_at_300_°C_per_s": "6.0e+12", "log10_rate_constant_per_s": {"rev-vdW-DF2": [-1.8, 0.7, 2.5], "r²SCAN+rVV10": [-3.0, -0.2, 1.7], "optB88-vdW": [-2.0, 0.6, 2.4], "RPBE": [-1.3, 1.1, 2.9], "range": [1.7, 1.3, 1.2], "range_without_RPBE": [1.2, 0.9, 0.8]}}}, "in_rev-vdW-DF2": {"apart": {"CH3N*": "N to 4 Mo", "CH3*": "C to 2 Mo; H to 1 Mo", "N*": "N to 4 Mo"}, "along_the_path": {"before": {"eV_against_the_top_on_the_structures_mesh": -1.04, "parting_C1–N5_Å": 1.48, "bonded": "N to 4 Mo"}, "top": {"eV_against_the_top_on_the_structures_mesh": 0.0, "parting_C1–N5_Å": 1.96, "bonded": "C to 1 Mo; N to 4 Mo"}, "after": {"eV_against_the_top_on_the_structures_mesh": -1.23, "parting_C1–N5_Å": 2.95, "bonded": "C to 1 Mo; N to 5 Mo"}}, "at_the_top": {"bonds_to_the_slab_Å": {"C1–Mo(s)": [2.35], "N5–Mo(s)": [2.1, 2.15, 2.16, 2.35]}, "own_bonds_Å": {"C1–H2": 1.13, "C1–H3": 1.09, "C1–H4": 1.09}, "bader_charge_e": -1.14, "bader_charges_e": {"C1": -0.12, "H2": 0.01, "H3": 0.04, "H4": 0.04, "N5": -1.09}, "work_function_eV": {"clean": 4.15, "with_it": 3.96}, "d_band_centre_of_the_bonded_atoms_when_clean_eV": -0.3, "largest_move_of_a_slab_atom_Å": 0.19, "wavenumbers_cm-1": "616i 158 197 213 301 411 431 681 794 1122 1320 1382 2659 3046 3133", "structure_Å": "C1 0.00 0.00 2.06; H2 0.79 0.80 1.94; H3 0.44 -0.86 2.57; H4 -0.87 0.42 2.57; N5 -0.97 -0.96 0.66; Mo(s) 0.37 0.37 -0.23; Mo(s) -2.50 -2.48 -0.29; Mo(s) -2.46 0.30 -0.25; Mo(s) 0.28 -2.46 -0.25"}}, "run_times": ["a search for a fragment's poses with the learned potential PET-MAD (113 atoms): 194 s on 16 vCPUs (AMD EPYC).", "a search for a step's saddles with the learned potential PET-MAD (113 atoms): 1,595 s on 16 vCPUs (AMD EPYC).", "rev-vdW-DF2 search for a saddle and its ends in our DFT code, with the learned potential PET-MAD choosing the steps (113 atoms): 837 s on 16 vCPUs (AMD EPYC).", "rev-vdW-DF2 relaxation of a slab in our DFT code (108 atoms): 56 s on 16 vCPUs (AMD EPYC).", "rev-vdW-DF2 single point on a slab in our DFT code, with a search for lower electronic states, 3 runs (108 to 113 atoms): 31 to 1,487 s each on 16 vCPUs (AMD EPYC, Intel Xeon).", "r²SCAN+rVV10 single point on a slab in our DFT code, with a search for lower electronic states, 2 runs (108 to 113 atoms): 227 to 331 s each on 16 vCPUs (AMD EPYC, Intel Xeon).", "optB88-vdW single point on a slab in our DFT code, with a search for lower electronic states, 2 runs (108 to 113 atoms): 91 to 95 s each on 16 vCPUs (AMD EPYC, Intel Xeon).", "RPBE single point on a slab in our DFT code, with a search for lower electronic states, 2 runs (108 to 113 atoms): 57 to 122 s each on 16 vCPUs (AMD EPYC, Intel Xeon).", "searches for saddles and their ends with a learned potential, and not DFT (113 atoms): 32 s on one shared H100.", "rev-vdW-DF2 force constants of an adsorbate by finite differences in our DFT code (113 atoms): 621 s on 16 vCPUs (AMD EPYC)."]}